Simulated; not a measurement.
{"formula": "Rb2NaTmCl6", "space_group": "Fm-3m", "property": "large polarons", "method": {"name": "r²SCAN+rVV10, by Fröhlich's model and Feynman's solution of it, from the band masses, the Born charges and the vibrations at Γ, with the response to a field in r²SCAN", "program": "our DFT code", "known_error": "In our tests on six simple semiconductors and halides, the electrons' coupling lay within 20% of the value that follows from measurements in five (listed by Devreese, arXiv:cond-mat/0004497) and was half of it in CuCl (whose measured phonon we took from memory), and holes, edges of d or f bands and compounds of Pb, Bi or Po weren't tested; none of those tests used our PAW files with 4f in the core."}, "notes": ["With 4f held in the core, the band edges are those of the other electrons, and the real crystal may have a 4f level between them.", "Masses are in electron masses, at the polar phonons' energy from each band edge, and α is the Fröhlich coupling. The model leaves out short-range forces, which can trap a carrier whatever its α.", "The remaining notes are on the crystal's structure and ground state.", "A real form can lie above another if it is made at high pressure or temperature. DFT can also misrank two forms, as r²SCAN puts rutile above anatase, and hcp Co above bcc.", "Tm is calculated as trivalent, with its 4f electrons held in the core, so their moment and levels are left out. Its PAW file is pslibrary's, regenerated with an added f projector that was set by agreement with VASP.", "Tm's empty 4f level may really lie below the conduction band, and narrow the gap.", "The gap in r²SCAN+rVV10 is usually too narrow, unless a real 4f level lies inside it."], "caution": "Some of these results are doubtful; see the notes after them.", "structure": {"cell": {"a": 10.459}, "sites": [["Rb", "8c", 0.25, 0.25, 0.25], ["Na", "4a", 0, 0, 0], ["Tm", "4b", 0.5, 0.5, 0.5], ["Cl", "24e", 0.2546, 0, 0]], "relaxed_in": "r²SCAN+rVV10", "starting_structure": "a measured one from the Crystallography Open Database"}, "values": {"electron_frohlich_coupling": null, "electron_polaron_binding_meV": null, "electron_polaron_mass_m_e": null, "hole_frohlich_coupling": null, "hole_polaron_binding_meV": null, "hole_polaron_mass_m_e": null, "mean_longitudinal_polar_phonon_meV": null}, "ground_state": {"method": "r²SCAN+rVV10", "program": "our DFT code", "energy_above_hull_meV_per_atom": 11, "magnetic_order_without_4f_moments": "none"}, "notes_on_the_results": {"notes": ["A vibration at Γ is imaginary, at 47i cm⁻¹, so the crystal would distort. That vibration's kinetic energy is 100% Cl.", "ε∞ is 2.59. What follows is for the undistorted crystal, and leaves out any vibration that stays imaginary with the long wave's own field. By the others, 1/ε∞ − 1/ε₀, as a mean over directions, is 0.295. The longitudinal polar modes that screen most lie between 8 and 39 meV. One mean stands for them only roughly. Of all this, only ε∞ counts as a value.", "Electrons, at Γ: the conductivity mass is 0.70, and α uses ⟨√m⟩² = 0.57. Summed over the polar modes, α is 6.50, and with a mean phonon of 17 meV the length √(ħ/2mω) is 19.6 Å. The polaron is bound by 129 meV, and its mass is 6.9. The polaron's binding and mass are unsure, since so strongly coupled a carrier may well trap itself and hop, which a large polaron's model doesn't describe. None of these numbers for the electrons counts as a value, since the crystal would distort.", "Holes, at Γ: the conductivity mass is 2.1, and α uses ⟨√m⟩² = 2.4, over 3 bands. Summed over the polar modes, α is 13.27, and with a mean phonon of 17 meV the length √(ħ/2mω) is 9.6 Å. The polaron is bound by 376 meV, and its mass is 1400. The bands' mixing, which is left out, would make the polaron heavier. By direction and band, the masses run from about 1.1 to 23 or more, so one mass stands for them only roughly. The polaron's binding and mass are unsure, since so strongly coupled a carrier may well trap itself and hop, which a large polaron's model doesn't describe. None of these numbers for the holes counts as a value, since the crystal would distort.", "The remaining notes are on the crystal's structure and ground state.", "The crystal's relaxation began in space group I4/mmm with 10 atoms in the primitive cell, and ended within 0.03 Å of the higher symmetry of space group Fm-3m.", "The crystal lies 11 meV per atom above another structure of this formula, one from Alexandria in space group P2_1/c."]}, "run_times": {"this_property": ["Our DFT code, r²SCAN+rVV10 finite-difference Γ-point phonons with their ground state (10 atoms, 3×3×3 k-mesh): 5.6 min on 16 vCPUs (AMD EPYC).", "Our DFT code, r²SCAN DFPT permittivity and Born charges with their ground state (10 atoms, 3×3×3 k-mesh, 4×4×4 k-mesh for the field's response in a reduced basis, 8×8×8 k-mesh for the sum of the electric susceptibility): 1.7 min on 4 vCPUs (AMD EPYC).", "Our DFT code, r²SCAN+rVV10 single point with band energies (10 atoms, 3×3×3 k-mesh, bands at 49 k-points): 22 s on 4 vCPUs (Intel Xeon).", "Together these used 98 vCPU-minutes."]}}